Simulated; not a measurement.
{"material": "ZnO with Y on 4.17% of the cation sites and compensating vacancies on 2.08% of the cation sites, stress-free", "series": ["ZnO with 2 X on cation sites and 1 cation vacancy, in a cell of 48 formula units, stress-free: the element X changes", "ZnO with 2n Y on cation sites and n cation vacancies, in a cell of 48 formula units, stress-free: the number n changes"], "method": "Plane-wave PAW DFT in our DFT code, with static nuclei, in a neutral periodic cell of 48 formula units, Zn45Y2O48. Structures were searched with the learned potential PET-MAD, which also proposed the steps, and relaxed on r²SCAN+rVV10's forces at the k-point (¼, ¼, ¼). Values in r²SCAN, PBEsol and LDA are each relaxed again in that functional, on its own lattice, and HSE06's are single points on the r²SCAN+rVV10 structures. Energies, gaps and charges are taken on four k-points that include Γ, after a search for lower electronic states, which also tries spin in the main method, and in the others if the gap is narrow. A gap is between the last filled and the first empty level there, a defect's included. The smooth cutoff is centred at 570 eV, or 510 eV in HSE06. The cell's size and c/a are free, and it keeps its hexagonal or cubic shape. The cations are in one fixed quasi-random arrangement. Coordinations are Hoppe's effective ones, with their weighted bond lengths. PET-MAD tried each compensating vacancy or guest anion on each site in turn, separately in each stress-free phase. The layered structure is the wurtzite's own cell, relaxed with each column's mean buckling held at zero, so it needn't be a minimum. Rock salt and zinc blende have a quasi-random arrangement of their own. Two cells' levels are lined up by the mean electrostatic potential at their O atoms. There is no vibrational, surface or interface energy.", "known_errors": ["The checks against measurements give mean differences, for r²SCAN+rVV10 unless another method is named. Our marks were set beforehand. A value's is in brackets, and changes between compositions or stresses have to be within 50% of their size, with 80% going the right way.", "The lattice constant a, against AlScN and GaScN films: 0.8% off on 13 values (mark 1%); the changes are 31% off; 9 of 9 go the right way. This met our marks.", "The ratio c/a, against AlScN, AlBN, GaScN and ZnMgO films: 0.9% off on 20 values (mark 1.5%); the changes are 33% off; 12 of 12 go the right way. This met our marks.", "The HSE06 gap, against AlScN, AlBN, AlYN and ZnMgO films: 12% off on 13 values (mark 10%); the changes are 39% off; 7 of 8 go the right way. This missed our marks.", "The dopant's share past which rock salt is lower than wurtzite, against where it first appears in films: 33% off on 4 values (mark 25%). This missed our marks. It's 49% against 35 to 40% in AlScN, 37% against 58% in ZnMgO, and 19% against 30% in AlCrN.", "Other dopants weren't checked, nor the effects of vacancies or strain.", "VASP's r²SCAN+rVV10 differs by 1% on 7 energies (of 339 meV per formula unit on average).", "In undoped crystals, on 33 energies (of 350 meV per formula unit on average), the differences from the RPA are 3% for r²SCAN+rVV10, 5% for r²SCAN, 9% for PBEsol, 6% for LDA and 4% for HSE06.", "A doped cell's stress-free phases are searched twice, the second time harder. So a lower form may remain.", "Another quasi-random arrangement of the dopants changed 36 energies between phases by 5% on average, and 27 meV per formula unit at most."], "energy_over_the_wurtzite_phase_meV_per_formula_unit": {"layered hexagonal (held flat)": {"r²SCAN+rVV10": 110.8, "r²SCAN": 122.1, "PBEsol": 123.3, "LDA": 124.9, "HSE06": 135.8, "methods_agree_on_the_sign": "yes"}, "rock salt": {"r²SCAN+rVV10": 113.5, "r²SCAN": 164.2, "PBEsol": 178.1, "LDA": 168.7, "HSE06": 215.7, "methods_agree_on_the_sign": "yes"}, "zinc blende": {"r²SCAN+rVV10": 21.2, "r²SCAN": 22.3, "PBEsol": 18.6, "LDA": 17.3, "HSE06": 28.9, "methods_agree_on_the_sign": "yes"}}, "lowest_of_these": {"r²SCAN+rVV10": "wurtzite", "r²SCAN": "wurtzite", "PBEsol": "wurtzite", "LDA": "wurtzite", "HSE06": "wurtzite"}, "changes": {"from": "ZnO, stress-free", "the layered hexagonal (held flat) phase's energy over the wurtzite phase's, in meV per formula unit": {"r²SCAN+rVV10": 3.2, "r²SCAN": 3.3, "PBEsol": 1.6, "LDA": 0.5, "HSE06": 4.6, "methods_agree_on_the_sign": "too close to tell"}, "the rock salt phase's energy over the wurtzite phase's, in meV per formula unit": {"r²SCAN+rVV10": -38.2, "r²SCAN": -41.7, "PBEsol": -46.1, "LDA": -48.0, "HSE06": -47.7, "methods_agree_on_the_sign": "yes"}, "the zinc blende phase's energy over the wurtzite phase's, in meV per formula unit": {"r²SCAN+rVV10": 3.8, "r²SCAN": 4.3, "PBEsol": 4.6, "LDA": 4.1, "HSE06": 6.0, "methods_agree_on_the_sign": "yes"}, "the wurtzite phase's gap, in eV": {"r²SCAN+rVV10": 0.12, "r²SCAN": 0.1, "PBEsol": 0.11, "LDA": 0.12, "HSE06": 0.06, "methods_agree_on_the_sign": "yes"}, "the wurtzite phase's last filled and first empty levels, in eV": {"HSE06": [-0.02, 0.05]}}, "phases": {"wurtzite": {"search": "PET-MAD relaxed 91 starts, of which 91 kept this phase, and r²SCAN+rVV10 refined 8.", "r²SCAN+rVV10": {"a_A": 3.242, "c_A": 5.183, "c_over_a": 1.599, "mean_u": 0.3806, "least_and_most_buckling_of_a_column_A": [0.45, 0.73], "volume_per_cation_site_A3": 23.59, "by_element": {"Zn": {"coordination": 4.0, "bond_A": 1.968, "bader_charge_e": 1.28}, "Y": {"coordination": 4.6, "bond_A": 2.199, "bader_charge_e": 2.19}, "O": {"coordination": 3.9, "bond_A": 1.973, "bader_charge_e": -1.3}}}, "r²SCAN": {"a_A": 3.253, "c_A": 5.199}, "PBEsol": {"a_A": 3.246, "c_A": 5.197}, "LDA": {"a_A": 3.204, "c_A": 5.137}, "gap_eV": {"r²SCAN+rVV10": 1.33, "r²SCAN": 1.36, "PBEsol": 0.83, "LDA": 0.93, "HSE06": 2.63}, "lowest_sites_found": [{"what": "cation vacancy", "bonded_sites": ["O", "O", "O", "O"], "nearest_dopant_A": 3.2}]}, "layered hexagonal (held flat)": {"r²SCAN+rVV10": {"a_A": 3.432, "c_A": 4.423, "c_over_a": 1.289, "mean_u": 0.5, "least_and_most_buckling_of_a_column_A": [0.0, 0.0], "volume_per_cation_site_A3": 22.56, "by_element": {"Zn": {"coordination": 4.4, "bond_A": 2.026, "bader_charge_e": 1.31}, "Y": {"coordination": 4.6, "bond_A": 2.211, "bader_charge_e": 2.18}, "O": {"coordination": 4.3, "bond_A": 2.031, "bader_charge_e": -1.32}}}, "r²SCAN": {"a_A": 3.439, "c_A": 4.453}, "PBEsol": {"a_A": 3.431, "c_A": 4.469}, "LDA": {"a_A": 3.392, "c_A": 4.399}, "gap_eV": {"r²SCAN+rVV10": 1.46, "r²SCAN": 1.5, "PBEsol": 0.95, "LDA": 1.08, "HSE06": 2.73}, "last_filled_and_first_empty_levels'_shifts_from_the_wurtzite_phase_eV": {"HSE06": [-0.05, 0.04]}}, "rock salt": {"search": "PET-MAD relaxed 91 starts, of which 91 kept this phase, and r²SCAN+rVV10 refined 7.", "r²SCAN+rVV10": {"a_A": 4.28, "volume_per_cation_site_A3": 19.6, "by_element": {"Y": {"coordination": 5.9, "bond_A": 2.23, "bader_charge_e": 2.18}, "Zn": {"coordination": 5.9, "bond_A": 2.129, "bader_charge_e": 1.33}, "O": {"coordination": 5.8, "bond_A": 2.132, "bader_charge_e": -1.34}}}, "r²SCAN": {"a_A": 4.294}, "PBEsol": {"a_A": 4.289}, "LDA": {"a_A": 4.238}, "gap_eV": {"r²SCAN+rVV10": 1.63, "r²SCAN": 1.61, "PBEsol": 0.94, "LDA": 1.17, "HSE06": 2.83}, "last_filled_and_first_empty_levels'_shifts_from_the_wurtzite_phase_eV": {"HSE06": [0.07, 0.27]}, "lowest_sites_found": [{"what": "cation vacancy", "bonded_sites": ["O", "O", "O", "O", "O", "O"], "nearest_dopant_A": 3.0}]}, "zinc blende": {"search": "PET-MAD relaxed 91 starts, of which 91 kept this phase, and r²SCAN+rVV10 refined 10.", "r²SCAN+rVV10": {"a_A": 4.547, "volume_per_cation_site_A3": 23.5, "by_element": {"Zn": {"coordination": 4.0, "bond_A": 1.966, "bader_charge_e": 1.28}, "Y": {"coordination": 4.4, "bond_A": 2.207, "bader_charge_e": 2.2}, "O": {"coordination": 3.9, "bond_A": 1.971, "bader_charge_e": -1.29}}}, "r²SCAN": {"a_A": 4.564}, "PBEsol": {"a_A": 4.558}, "LDA": {"a_A": 4.498}, "gap_eV": {"r²SCAN+rVV10": 1.29, "r²SCAN": 1.31, "PBEsol": 0.79, "LDA": 0.89, "HSE06": 2.59}, "last_filled_and_first_empty_levels'_shifts_from_the_wurtzite_phase_eV": {"HSE06": [-0.05, -0.09]}, "lowest_sites_found": [{"what": "cation vacancy", "bonded_sites": ["O", "O", "O", "O"], "nearest_dopant_A": 3.2}]}}, "r²SCAN+rVV10_structure_of_the_wurtzite_phase": {"cell_A": [[9.725, 0.0, 0.0], [0.0, 11.23, 0.0], [0.0, 0.0, 10.366]], "fractional_positions": {"Zn": "0.0086 0.0003 0.9901; 0.1680 0.2470 0.9951; 0.0027 0.1727 0.2501; 0.1596 0.4186 0.2496; 0.0008 0.9958 0.5033; 0.1642 0.2519 0.5023; 0.9997 0.1652 0.7474; 0.1665 0.4129 0.7497; 0.9971 0.4957 0.9985; 0.1647 0.7458 0.9993; 0.9850 0.6614 0.2492; 0.1690 0.9060 0.2369; 0.9945 0.4937 0.5015; 0.1597 0.7398 0.4996; 0.0001 0.6625 0.7519; 0.1765 0.9150 0.7512; 0.3434 0.9953 0.0258; 0.5024 0.2488 0.9974; 0.3329 0.1807 0.2404; 0.5050 0.4197 0.2474; 0.5063 0.2560 0.5032; 0.3357 0.1592 0.7523; 0.5015 0.4152 0.7496; 0.3326 0.4949 0.0016; 0.4917 0.7457 0.9874; 0.3218 0.6585 0.2489; 0.3318 0.4945 0.4966; 0.4959 0.7318 0.5231; 0.3259 0.6588 0.7494; 0.5001 0.9181 0.7528; 0.6689 0.9948 0.0071; 0.8328 0.2483 0.0026; 0.6634 0.1539 0.2477; 0.8235 0.4151 0.2472; 0.6799 0.9961 0.5051; 0.8309 0.2448 0.4972; 0.6685 0.1636 0.7538; 0.8302 0.4132 0.7500; 0.6653 0.5019 0.0079; 0.8329 0.7485 0.0012; 0.8664 0.9326 0.2445; 0.6695 0.5018 0.4921; 0.8370 0.7455 0.5067; 0.6695 0.6615 0.7531; 0.8372 0.9144 0.7543", "Y": "0.3487 0.9938 0.4518; 0.6315 0.7921 0.2758", "O": "0.0213 0.0110 0.1801; 0.1641 0.2552 0.1854; 0.0016 0.1619 0.4416; 0.1624 0.4160 0.4403; 0.0053 0.9962 0.6926; 0.1698 0.2453 0.6918; 0.9993 0.1673 0.9369; 0.1651 0.4139 0.9391; 0.9930 0.4969 0.1888; 0.1543 0.7414 0.1893; 0.9950 0.6587 0.4402; 0.1548 0.9037 0.4329; 0.9989 0.4961 0.6917; 0.1645 0.7485 0.6894; 0.9973 0.6633 0.9409; 0.1786 0.9147 0.9429; 0.3314 0.0065 0.2183; 0.5063 0.2495 0.1883; 0.3358 0.1844 0.4356; 0.5017 0.4183 0.4396; 0.3378 0.9970 0.6734; 0.5014 0.2463 0.6932; 0.3354 0.1589 0.9441; 0.5004 0.4153 0.9393; 0.3298 0.4926 0.1917; 0.4625 0.7479 0.1694; 0.3317 0.6641 0.4419; 0.5316 0.8906 0.4437; 0.3329 0.4945 0.6870; 0.4969 0.7464 0.7068; 0.3249 0.6585 0.9362; 0.5010 0.9178 0.9416; 0.6806 0.9856 0.1967; 0.8304 0.2445 0.1933; 0.6628 0.1592 0.4409; 0.8314 0.4101 0.4394; 0.6705 0.9968 0.6933; 0.8327 0.2465 0.6880; 0.6682 0.1612 0.9435; 0.8293 0.4139 0.9398; 0.6657 0.5027 0.1925; 0.8384 0.7645 0.1897; 0.6663 0.6697 0.4470; 0.8389 0.9102 0.4351; 0.6666 0.4982 0.6861; 0.8343 0.7483 0.6944; 0.6665 0.6670 0.9413; 0.8387 0.9163 0.9425"}}, "run_times": ["one phase's search with PET-MAD, and its r²SCAN+rVV10 relaxations in our DFT code, 6 runs (95 atoms): 223 to 616 s each on 8 vCPUs (AMD EPYC, AMD EPYC 9755, Intel Xeon).", "one route's r²SCAN+rVV10 relaxations and elastic bands in our DFT code, with starts and steps from PET-MAD (95 atoms): 937 s on 8 vCPUs (AMD EPYC 9755).", "r²SCAN+rVV10 single points in our DFT code, with a search for lower electronic states and Bader charges (95 atoms): 948 s on 8 vCPUs (AMD EPYC 9755).", "the phases, bands and saddle relaxed again in r²SCAN, in our DFT code, with steps from PET-MAD (95 atoms): 1,087 s on 8 vCPUs (AMD EPYC 9755).", "r²SCAN single points in our DFT code, with a search for lower electronic states (95 atoms): 575 s on 8 vCPUs (AMD EPYC 9755).", "the phases, bands and saddle relaxed again in PBEsol, in our DFT code, with steps from PET-MAD (95 atoms): 657 s on 8 vCPUs (AMD EPYC 9755).", "PBEsol single points in our DFT code, with a search for lower electronic states (95 atoms): 123 s on 8 vCPUs (AMD EPYC 9755).", "the phases, bands and saddle relaxed again in LDA, in our DFT code, with steps from PET-MAD (95 atoms): 650 s on 8 vCPUs (AMD EPYC 9755).", "LDA single points in our DFT code, with a search for lower electronic states (95 atoms): 122 s on 8 vCPUs (AMD EPYC 9755).", "HSE06 single points in our DFT code, with a search for lower electronic states (95 atoms): 42 s on one H100."]}